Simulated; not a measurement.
{"formula": "MgSO4", "space_group": "Pmn2_1", "property": "relaxed structure and formation energy", "method": {"name": "r²SCAN", "program": "dft", "known_error": "On oxides and halides in our tests, it missed measured formation enthalpies by 0.07 eV per atom and volumes by 1% on average. Its competing phases and elements may have used any of our builds. Put on one zero, their energies agreed within 0.13 meV per atom in nine of ten, but about one magnetic run in fifty ended in another state."}, "notes": ["A learned potential took the relaxation's first steps, and DFT finished it. No distortion of lower symmetry was looked for, except any that an order of spins or orbitals brings, so the crystal may be unstable against one.", "The hull is built from a list of measured and predicted phases of these elements, in the same method. Most of those were relaxed by a learned potential and then loosely by DFT, which in a few left the potential's cell as it was.", "A label such as O1 counts that element's sites, in the structure's order.", "The formation energy is relative to hcp Mg, orthorhombic S₈ and O₂ molecules.", "The gap in r²SCAN is typically 20 to 30% too narrow, by our tests."], "values": {"formation_energy_eV_per_atom": -2.095, "energy_above_hull_meV_per_atom": 27, "cohesive_energy_eV_per_atom": 4.77, "band_gap_eV": 6.62, "gap_is_direct": false, "least_direct_gap_eV": 6.83, "density_g_per_cm3": 3.11, "volume_Å3_per_atom": 10.7, "magnetic_order": "none", "dimensions_of_bonding": 3, "is_polar": true, "nearest_neighbours_Å": {"S–O": 1.45, "Mg–O": 2.06}, "neighbours": {"Mg": "6 O at 2.06 to 2.18 Å [MgO₆ octahedron, angles 65 to 119°]", "S": "4 O (1 at 1.45, 1 at 1.46 and 2 at 1.50 Å)", "O1": "1 S at 1.45 Å and 1 Mg at 2.08 Å", "O2": "1 S at 1.46 Å and 1 Mg at 2.14 Å", "O3": "1 S at 1.50 Å and 2 Mg at 2.06 and 2.18 Å"}, "shortest_distances_of_other_pairs_Å": {"Mg–Mg": 3.81}, "lowest_mixture_of_other_formulas": [{"formula": "Mg3O(SO4)2", "space_group": "P2_1/m", "share_of_atoms": 0.583, "formation_energy_eV_per_atom": -2.224, "structure_is_by_analogy": true}, {"formula": "MgS2O7", "space_group": "P-1", "share_of_atoms": 0.417, "formation_energy_eV_per_atom": -1.793, "structure_is_from": "the Materials Project"}], "energy_above_that_mixture_meV_per_atom": -51}, "measured": ["Measured on MgSO4 (phase not stated): cohesive energy 2708.1 kJ/mol (298 K).", "Measured on MgSO4 (phase not stated): cohesive energy 4.6779 eV per atom (298 K).", "Measured on MgSO4 (phase not stated): density 2.96 g/cm³.", "Measured on MgSO4 (orthorhombic): density 2.908 g/cm³ (calculated from X-ray cell).", "Measured on MgSO4 (orthorhombic): formation enthalpy -1284.9 kJ/mol (298 K).", "Measured on MgSO4 (orthorhombic): formation enthalpy -1284.9 kJ/mol, or -2.2195 eV/atom (298 K).", "Measured on MgSO4 (Cmcm): formation enthalpy -1284.9 kJ/mol (298 K).", "Measured on MgSO4 (Pnma): volume 11.30 Å³/atom (4 K, diffraction).", "Measured on MgSO4 (Pnma): volume 11.39 Å³/atom (300 K, diffraction)."], "structure": {"cell": {"a": 5.907, "b": 4.701, "c": 4.624}, "sites": [["Mg", "2a", 0, 0.0736, 0], ["S", "2a", 0, 0.6669, 0.4279], ["O", "2a", 0, 0.3723, 0.3324], ["O", "2a", 0, 0.6952, 0.7425], ["O", "4b", 0.1992, 0.8221, 0.3021]], "relaxed_in": "r²SCAN", "before_relaxation": {"source": "a calculated one from the Open Quantum Materials Database", "space_group": "Pmn2_1", "cell": {"a": 5.873, "b": 4.654, "c": 4.606}, "sites": [["Mg", "2a", 0, 0.0719, 0], ["S", "2a", 0, 0.6655, 0.4298], ["O", "2a", 0, 0.368, 0.3315], ["O", "2a", 0, 0.6915, 0.7466], ["O", "4b", 0.2006, 0.824, 0.3031]]}}, "notes_on_the_results": {"notes": ["Through its 6 O, Mg shares an edge with 1 S, and corners with 4 Mg (Mg–O–Mg 129°) and 4 S. Through its 4 O, S shares an edge with 1 Mg, and corners with 4 Mg.", "The crystal lies 27 meV per atom above another structure of this formula, a measured one (COD 2300128) in space group Cmcm. That structure has a formation energy of −2.123 eV per atom and 11.0 Å³ per atom, and is listed with 12 atoms in its primitive cell. On its own mesh of k-points, that structure's gap is 6.6 eV in r²SCAN.", "No moments survive from a start with parallel spins.", "The band gap is indirect, from the zone-boundary point k = (0, 0.5, 0) to Γ. The least direct gap lies at Γ. Here k is in the reciprocal axes of the conventional cell."]}, "run_times": {"relaxation_and_ground_state": ["The learned potential PET-MAD, first guess at the structure, which DFT may not use (12 atoms): 15 s on 4 vCPUs (Intel Xeon).", "r²SCAN single point, 2 runs (12 atoms): 20 s (72 k-points, spin-polarised) and 23 s (300 k-points) on 4 vCPUs (Intel Xeon).", "r²SCAN relaxation (12 atoms, 72 k-points, 5 steps): 10 s on 4 vCPUs (Intel Xeon).", "r²SCAN single point with band energies, 3 runs (12 atoms, 72 k-points): from 8 s (bands at 15 k-points) to 22 s (bands at 108 k-points) on 4 vCPUs (Intel Xeon), summing to 38 s.", "Together these used 7.1 vCPU-minutes."]}}